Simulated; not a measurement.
{"formula": "Sr2FeOsO6", "space_group": "Fm-3m", "property": "refractive index and optical absorption", "method": {"name": "r²SCAN+U by independent particles, moved to HSE06's gap, without excitons, local fields, phonons or spin–orbit coupling", "program": "dft", "known_error": "We have no test on magnets, and in our tests on 54 other crystals with direct gaps over 1.2 eV, it missed the refractive index measured below the gap by 3% on average."}, "notes": ["Spin–orbit coupling, which is left out, may change the gap and this spectrum.", "The onsets share the error of HSE06's gap. In our tests on 44 magnetic insulators of 3d metals, HSE06 missed the measured gap, mostly an edge of absorption, by 0.7 eV on average, and was usually too wide.", "The remaining notes are on the crystal's structure and ground state.", "A real form can lie above another if it is made at high pressure or temperature. DFT can also misrank two forms, as r²SCAN puts rutile above anatase, and hcp Co above bcc.", "The magnetic orders were compared without spin–orbit coupling, which is strong on Os, and can change which is lowest.", "r²SCAN+U can choose the wrong magnetic order, or give one to a crystal that really has none."], "caution": "Some of these results are doubtful; see the notes after them.", "structure": {"cell": {"a": 7.88}, "sites": [["Sr", "8c", 0.25, 0.25, 0.25], ["Fe", "4a", 0, 0, 0], ["Os", "4b", 0.5, 0.5, 0.5], ["O", "24e", 0.2531, 0, 0]], "relaxed_in": "r²SCAN+U (U = 2.5 eV on Fe)", "starting_structure": "a calculated one from the Materials Project"}, "values": {"refractive_index_at_long_wavelengths": 2.48, "electronic_permittivity": 6.14, "refractive_index_at_589_nm": 3.06, "abbe_number": null, "onset_of_direct_absorption_at_1_per_μm_eV": 2.19, "onset_above_band_gap_eV": 0.4, "onset_of_direct_absorption_at_10_per_μm_eV": 2.31, "direct_absorption_at_589_nm_per_μm": 0, "efficiency_of_an_ideal_solar_cell_0.5_μm_thick_by_direct_absorption_percent": 14.9}, "ground_state": {"method": "r²SCAN+U", "program": "dft", "energy_above_hull_meV_per_atom": 8, "magnetic_order": "antiferromagnetic"}, "notes_on_the_results": {"notes": ["Every transition is moved up by 1.09 eV, which makes the least direct gap 2.15 eV, as in HSE06. The band gap in HSE06 is 1.79 eV, and without phonons nothing is absorbed between the two.", "The transition across r²SCAN+U's least direct gap is forbidden or nearly so: its Kane energy 2|p|²/m is under 0.01 eV. No transition at that point up to 3.0 eV higher has a mean Kane energy of 1 eV.", "Some polarisation reaches 1 per μm at 2.18 eV, and at 2.38 eV all of them do, a spread of 0.20 eV.", "Up to 9 eV, the mean ε₂, smoothed, has peaks of 8.5 at 2.9 eV, 1.5 at 3.7 eV, 7.2 at 4.9 eV and 5.2 at 7.9 eV.", "The mean index rises by 0.1861 from 656 to 486 nm, for an Abbe number of 11.1, which doesn't count, since the crystal absorbs at or near those wavelengths.", "Sunlight (AM1.5G) offers 19.9 mA/cm² above the band gap of 1.79 eV, of which a film 500 nm thick on a mirror, with no reflection at its front, absorbs 11.0 by direct transitions. With only the radiative loss of a perfect absorber with that gap, a film's efficiency would be 14.9%. With so indirect a gap a real film also absorbs with a phonon's help, as silicon does, and could be far more efficient. That is as uncertain as the absorption near the edge.", "The shift exceeds the gap that it corrects, so the strength of the absorption near the edge is uncertain. Where that absorption is strong, the index is uncertain too, even at long wavelengths. In a magnet one shift for all transitions is crude, and those within an ion's own shell, which colour many such crystals, are missing. Its magnetic order, with its orbitals, has less symmetry than the given structure, and so adds to any difference between polarisations. Domains, or warmth, would average that part out. If p, d or f levels of Os form a band edge, spin–orbit coupling mixes them, which can brighten a weak or forbidden transition, though not one that parity forbids, and can shrink the spread between polarisations.", "The order of its spins splits polarisations that the given structure makes alike, so the spread of the onsets is unsure, and the birefringence may owe something to that order.", "HSE06 can hold up moments and open a false gap in a compound of a 4d or 5d metal that is really a metal, as many ruthenates and molybdates are.", "The remaining notes are on the crystal's structure and ground state.", "The crystal lies 8 meV per atom above another structure of this formula, one from our own calculations in space group I4/m.", "In its magnetic order, a distortion strains the crystal by up to 0.8%, which is averaged out in the structure that is given.", "The crystal has moments on Os, which has no U, and in our tests on such compounds the gap in r²SCAN+U was typically a third of HSE06's."]}, "run_times": {"this_property": ["HSE06 single point with band energies (20 atoms, 32 k-points, bands at 1 k-point, spin-polarised): 29 s on 16 vCPUs (AMD EPYC).", "r²SCAN+U single point with independent-particle optics, 2 runs (20 atoms, 256 k-points, spin-polarised): 33 s (1 k-point for the optics, 66 empty bands) and 8.6 min (96 empty bands) on 16 vCPUs (AMD EPYC).", "Together these used 2.6 vCPU-hours."]}}